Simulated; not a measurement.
{"formula": "BiMg2FeO6", "space_group": "R3", "property": "surface energy and band edges", "of": {"face": "(0 0 0 1)", "terminations": ["Mg, with 3 O at 0.87 Å and Fe at 1.71 Å beneath it as cut", "Bi, with 3 O at 0.91 Å beneath it as cut"]}, "method": {"name": "r²SCAN+U (U = 2.5 eV on Fe) on a slab", "program": "dft"}, "notes": ["The cut breaks 12.6 Bi–O (2.17 Å) and 12.6 Mg–O (2.15 Å) bonds per nm², for the two new faces together.", "The slab's two sides differ, so its energy and stress are their means, and any pair of numbers is in the order of the terminations.", "With a U, the d or f electrons at a face may have several states, and no other was sought.", "The slab is bare and stoichiometric. A learned potential (PET-OMat) chose its cut.", "The values leave out spin–orbit coupling.", "The remaining notes are on the crystal's structure and ground state.", "In our tests on oxides, the gap in r²SCAN with a U missed measured ones by 0.5 eV on average, and was about as often too wide as too narrow.", "r²SCAN+U can choose the wrong magnetic order, or give one to a crystal that really has none."], "caution": "Some of these results are doubtful; see the notes after them.", "structure": {"cell": {"a": 5.235, "c": 14.054}, "sites": [["Bi", "3a", 0, 0, 0], ["Mg", "3a", 0, 0, 0.2082], ["Mg", "3a", 0, 0, 0.7088], ["Fe", "3a", 0, 0, 0.4973], ["O", "9b", 0.0091, 0.6986, 0.1042], ["O", "9b", 0.0391, 0.3707, 0.2687]], "relaxed_in": "r²SCAN+U (U = 2.5 eV on Fe)", "starting_structure": "a calculated one from the Alexandria database", "slab": {"atoms": 100, "thickness_A": 23.4, "surface_cell": {"a": 5.24, "b": 9.07, "gamma": 90.0}}}, "values": {"mean_surface_energy_J_per_m2": null, "ionisation_energy_eV": null, "electron_affinity_eV": null}, "ground_state": {"method": "r²SCAN+U", "program": "dft", "energy_above_hull_meV_per_atom": 21, "magnetic_order": "antiferromagnetic"}, "notes_on_the_results": {"notes": ["As cut, the slab has an electric field inside, from a polar cut or from charge that passes between its sides, and it wasn't relaxed. Another termination of this face needn't have one. Such a field tilts a slab's levels, and makes its energy depend on its thickness. So its figures are unreliable, and none is given as a value."], "on_the_method": {"known_error": "None applies, since it gives no value."}}, "run_times": {"this_property": ["The learned potential PET-OMat, first guess at the structure, which DFT may not use (20 atoms): 10 s on 4 vCPUs (AMD EPYC).", "The learned potential PET-OMat, screening and relaxations of candidate slabs, 6 runs: from 67 s (at most 96 atoms, 1 face) to 6.5 min (at most 200 atoms, 6 faces) on 16 vCPUs, summing to 17 min.", "r²SCAN+U single point, 34 runs (spin-polarised): from 13 s (20 atoms, 66 k-points) to 87 min (100 atoms, 66 k-points, cell with vacuum) on 16 vCPUs, summing to 5.0 h.", "r²SCAN+U single point, 2 runs (160 atoms, 30 k-points, spin-polarised, cell with vacuum): 10 min each on 32 vCPUs (Intel Xeon).", "r²SCAN+U relaxation in a fixed cell, 5 runs (spin-polarised, cell with vacuum): from 86 s (40 atoms, 12 k-points, 6 steps) to 6.5 min (60 atoms, 49 k-points, 6 steps) on 16 vCPUs (Intel Xeon), summing to 20 min.", "r²SCAN+U relaxation in a fixed cell (160 atoms, 16 k-points, spin-polarised, cell with vacuum, 7 steps): 7.5 min on 32 vCPUs (Intel Xeon).", "r²SCAN+U single point with band energies (60 atoms, 110 k-points, bands at 38 k-points, spin-polarised, cell with vacuum): 8.0 min on 16 vCPUs (Intel Xeon).", "r²SCAN+U single point with band energies (20 atoms, 32 k-points, bands at 1 k-point, spin-polarised): 56 s on 4 vCPUs (Intel Xeon).", "r²SCAN+U single point with band energies (160 atoms, 30 k-points, bands at 14 k-points, spin-polarised, cell with vacuum): 12 min on 32 vCPUs (Intel Xeon).", "HSE06 single point with band energies (20 atoms, 32 k-points, bands at 1 k-point, spin-polarised): 58 s on 16 vCPUs (AMD EPYC).", "HSE06 single point, 2 runs (spin-polarised, cell with vacuum): 2.6 min (40 atoms, 16 k-points) and 26 min (100 atoms, 6 k-points) on 16 vCPUs.", "Together these used 121 vCPU-hours.", "These runs were for 9 cuts of its faces together."]}}